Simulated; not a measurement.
{"formula": "BaAg2HfSe4", "space_group": "I222", "property": "electronic permittivity and Born charges", "method": {"name": "HSE06 perturbation theory, with the ions held, on the structure from r²SCAN+rVV10", "program": "dft", "known_error": "In our tests of HSE06 on 19 crystals without moments, the electronic permittivity was typically 2% from the measured one, and at worst 35% too low."}, "notes": ["The indices and the reflectance, at normal incidence, hold well below the gap and above the vibrations, and the polarisability is by Clausius and Mossotti's relation. A single permittivity is a mean over directions, and the single index and the reflectance follow from the mean electronic permittivity. The principal indices are listed lowest first, and the birefringence is their spread.", "Tensors have x along a and y in the plane of a and b, and a Born tensor is that of the atom at its site's listed position, with a row for each direction of the field.", "The structure's stability wasn't tested in HSE06.", "The values leave out spin–orbit coupling.", "The remaining notes are on the crystal's structure and ground state.", "r²SCAN+rVV10 puts Cu's and Ag's filled d levels too high, so such a compound's gap is typically 0.6 to 1.1 eV too narrow, and can close."], "caution": "Some of these results are doubtful; see the notes after them.", "structure": {"cell": {"a": 6.865, "b": 7.573, "c": 8.509}, "sites": [["Ag", "4i", 0, 0, 0.333], ["Ba", "2b", 0.5, 0, 0], ["Hf", "2d", 0, 0.5, 0], ["Se", "8k", 0.1996, 0.2998, 0.8271]], "relaxed_in": "r²SCAN+rVV10", "starting_structure": "a calculated one from the Alexandria database"}, "values": {"electronic_permittivity": 6.42, "refractive_index": 2.53, "principal_refractive_indices": [2.475, 2.545, 2.583], "birefringence": 0.108, "reflectance_below_the_gap": 0.188, "electronic_polarisability_Å3_per_formula_unit": 34.0, "electronic_permittivity_tensor": [[6.67, 0, 0], [0, 6.47, 0], [0, 0, 6.12]], "born_charges_e": [{"site": "Ag", "mean": 1.04, "tensor": [[1.2, -0.01, 0], [-0.13, 1.24, 0], [0, 0, 0.67]]}, {"site": "Ba", "mean": 2.78, "tensor": [[2.32, 0, 0], [0, 2.94, 0], [0, 0, 3.09]]}, {"site": "Hf", "mean": 3.31, "tensor": [[3.45, 0, 0], [0, 2.88, 0], [0, 0, 3.59]]}, {"site": "Se", "mean": -2.04, "tensor": [[-2.04, 0.81, 0.41], [0.62, -2.08, -0.64], [0.34, -0.62, -2.01]]}]}, "ground_state": {"method": "r²SCAN+rVV10", "program": "dft", "energy_above_hull_meV_per_atom": 91, "magnetic_order": "none"}, "notes_on_the_results": {"notes": ["Where the gap without exact exchange is narrow or closed, as it is here, HSE06's electronic permittivity can be far off."]}, "run_times": {"this_property": ["HSE06 single point (8 atoms, 45 k-points): 16 s on 16 vCPUs (AMD EPYC).", "HSE06 DFPT permittivity and Born charges with their ground state (8 atoms, 45 k-points, further k-points of its own for the field's response): 1.7 min on 32 vCPUs (Intel Xeon).", "Together these used 58 vCPU-minutes."]}}